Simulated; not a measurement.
{"formula": "Sr3AlAs3", "space_group": "Cmce", "property": "point defect", "of": {"defect": "Al vacancy"}, "method": {"name": "HSE06 supercell at one k-point, with the atoms held where r²SCAN+rVV10 left them after a search in PBEsol, and corrected for its size", "program": "VASP 6.6.1, with our DFT code for the band gap and the permittivities, and pydefect 0.10.1 for the correction"}, "notes": ["Charges from +3 to −3 were calculated, in a supercell of 56 atoms whose images lie 10.1 Å apart. There, at one mean-value k-point, away from Γ, VASP relaxed 47 defect structures with PBEsol, and then, with r²SCAN+rVV10, the best at each charge that the defect held. A relaxation stops, often at its first step in the second functional, once it is predicted to gain under 4 meV more in the first or 8 meV in the second, and that gain is counted. One that runs out of steps may have up to 50 meV left. The size correction (after Kumagai and Oba) uses a static permittivity of 14.7 to 16.5 by axis.", "The remaining notes are on the crystal's structure and ground state.", "The gap in r²SCAN+rVV10 is typically 20 to 30% too narrow, by our tests."], "caution": "Some of these results are doubtful; see the notes after them.", "structure": {"cell": {"a": 19.129, "b": 6.564, "c": 12.688}, "sites": [["Sr", "8f", 0, 0.174, 0.1512], ["Sr", "16g", 0.1769, 0.1877, 0.8687], ["Al", "8d", 0.4153, 0, 0], ["As", "8f", 0, 0.2096, 0.3976], ["As", "16g", 0.1586, 0.2042, 0.6201]], "relaxed_in": "r²SCAN+rVV10", "starting_structure": "a measured one from the Crystallography Open Database"}, "values": {"host_band_gap_eV": 1.58, "stable_charges": [3, 1, -2, -3], "further_charges_may_be_stable": true, "transition_levels": [{"charges": "+3/+1", "above_valence_band_eV": 0.29, "below_conduction_band_eV": 1.3}, {"charges": "+1/-2", "above_valence_band_eV": 0.58, "below_conduction_band_eV": 1.0}, {"charges": "-2/-3", "above_valence_band_eV": 0.69, "below_conduction_band_eV": 0.9}]}, "ground_state": {"method": "r²SCAN+rVV10", "program": "our DFT code", "energy_above_hull_meV_per_atom": 0, "magnetic_order": "none"}, "notes_on_the_results": {"notes": ["VASP then ran HSE06 on eight of the defect's structures and on the perfect cell, with the atoms held. Those are the states that were stable in r²SCAN or might become so, and the hybrid hasn't tested any other charge. The valence-band top is the perfect cell's highest level, moved by r²SCAN's step from its k-point to the true top, and the gap of 1.6 eV is HSE06's by our DFT code.", "As the Fermi level rises through the gap, the defect's charge goes from +3 to +1, then −2, then −3. (+3/+1) lies 0.29 eV above the valence-band top and 1.30 eV below the conduction-band bottom. It takes more than one electron at once, but there the charge +2 lies 0.06 eV higher, so near that a negative U isn't shown. (+1/−2) lies 0.58 eV above the valence-band top and 1.00 eV below the conduction-band bottom. It takes more than one electron at once (negative U), and there the charge 0 lies 0.46 eV higher and −1 lies 0.04 eV higher. (−2/−3) lies 0.69 eV above the valence-band top and 0.90 eV below the conduction-band bottom.", "Counting from the valence-band top, the study from r²SCAN+rVV10's energies, in the same gap, has (+3/+1) at 0.24 eV; (+1/−1) at 0.35 eV; (−1/−2) at 0.55 eV; (−2/−3) at 0.78 eV.", "At a charge of −3, its 4 nearest As (at first 2.48 Å away) move about 0.2 Å outwards. At a charge of −2, with one unpaired electron and 44% of the atoms' spin on two As, its 4 nearest As (at first 2.48 Å away) move about 0.2 Å outwards. At a charge of +1, one As atom nearby moves 1.7 Å towards the site, and then has 2 As at 2.52 Å and 1 Sr at 2.89 Å. At a charge of +3, one As atom nearby moves 2.3 Å, into the empty site, and then has 3 As at 2.45 to 2.50 Å.", "At a charge of −1 or above, the vacancy's holes can bond the anions around it in many ways. So further starting structures brought those anions together, or moved one towards the empty site. The most promising new structures, if any, were also relaxed in r²SCAN+rVV10, and count where it finds them clearly lower. A still lower one isn't ruled out. That near the valence-band top, and at so high a charge, (+3/+1) may not lie in the gap at all, given the error of the correction for the cell's size.", "At a charge of +3 it has in effect become As on Al's site beside a vacancy of As. No barrier to that change was calculated, so a plain vacancy may persist, with other levels. Only the nearest neighbours are listed, so longer bonds may be left out.", "In r²SCAN another spin lay about as low at a charge of −1. The hybrid wasn't run with that spin, so such a charge may be more stable than it seems here.", "The remaining notes are on the crystal's structure and ground state.", "Learned potentials relaxed some other structures of this formula and put them higher, and DFT didn't calculate them, so one may still be lower."], "on_the_method": {"known_error": "This sort of defect wasn't checked systematically, but donors' levels deeper than 0.1 eV were 0.3 eV from measured ones on average, and anion vacancies' 0.5 eV."}}, "run_times": {"this_property": ["Our DFT code, r²SCAN single point (28 atoms, 12 k-points): 18 s on 4 vCPUs (AMD EPYC).", "Our DFT code, r²SCAN single point (28 atoms, 48 k-points): 16 s on 16 vCPUs (AMD EPYC).", "Our DFT code, r²SCAN single point with band energies (28 atoms, 12 k-points, bands at 31 k-points): 17 s on 16 vCPUs (AMD EPYC).", "Our DFT code, r²SCAN single point with band energies (28 atoms, 12 k-points, bands at 4 k-points): 22 s on 4 vCPUs (AMD EPYC).", "Our DFT code, HSE06 single point (28 atoms, 12 k-points): 2.5 min on 32 vCPUs (AMD EPYC).", "Our DFT code, r²SCAN single point with band energies (28 atoms, 45 k-points, bands at 4 k-points): 46 s on 4 vCPUs (Intel Xeon 6975P-C).", "Our DFT code, r²SCAN DFPT Γ-point phonons, permittivity and Born charges with their ground state (28 atoms, 45 k-points, further k-points of its own for the field's response): 18 min on 16 vCPUs (AMD EPYC).", "pydefect, finite-size charge corrections, 67 runs: 2 to 4 s each on 4 vCPUs, summing to 2.5 min.", "Its runs, timed or not, include those on the perfect crystal, and the semilocal search for the defect's structures."]}}